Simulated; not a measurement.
{"formula": "KNaCdO2", "space_group": "C2/m", "property": "spin–orbit splittings at the band edges", "method": {"name": "r²SCAN with spin–orbit coupling", "program": "dft", "known_error": "In our tests on 11 semiconductors with no atom heavier than tellurium, r²SCAN's split-off energies were typically 5% under the measured ones (in Carrier and Wei, arXiv:cond-mat/0403409), while its gaps are usually too narrow, and its spin splittings have had only one test against measurement (Sakano et al., arXiv:1205.3005)."}, "notes": ["The bands, and so the gap, were made self-consistent with spin–orbit coupling, with no atom moved.", "The crystal has an inversion, which with time reversal keeps every level twofold, so no band's spins are split.", "Coordinates of k are in the reciprocal axes of the conventional cell.", "The remaining notes are on the crystal's structure and ground state.", "The gap of an oxide of Zn, Cd, In or tetravalent Sn in r²SCAN is often half the real one."], "caution": "The crystal's structure or ground state is in some doubt; see the notes after the results.", "structure": {"cell": {"a": 12.915, "b": 3.586, "c": 8.096, "beta": 107.57}, "sites": [["K", "4i", 0.1932, 0, 0.1454], ["Na", "4i", 0.1695, 0, 0.5354], ["Cd", "4i", 0.4727, 0, 0.2643], ["O", "4i", 0.1269, 0, 0.7953], ["O", "4i", 0.3593, 0, 0.6429]], "relaxed_in": "r²SCAN", "starting_structure": "a calculated one from the Alexandria database"}, "values": {"r²SCAN_gap_without_the_coupling_eV": 1.21, "r²SCAN_gap_with_the_coupling_eV": 1.21, "valence_top_at": "zone-boundary point k = (0, 0, 0.5)", "conduction_bottom_at": "Γ", "valence_spin_splitting_meV": 0, "valence_spin_splitting_coefficient_α_eV_Å": 0, "conduction_spin_splitting_meV": 0, "conduction_spin_splitting_coefficient_α_eV_Å": 0}, "ground_state": {"method": "r²SCAN", "program": "dft", "energy_above_hull_meV_per_atom": 22, "magnetic_order": "none"}, "notes_on_the_results": {"notes": ["Without the coupling, neither edge is a threefold level that lies clear of the other bands, so no split-off energy is given.", "The remaining notes are on the crystal's structure and ground state.", "Another structure of this formula, one from our own calculations in space group C2/c, lies 21 meV per atom below the crystal."]}, "run_times": {"this_property": ["r²SCAN+SOC single point with band energies (10 atoms, 60 k-points, with a search for the band edges over many further k-points): 18 s on 16 vCPUs (Intel Xeon)."]}}